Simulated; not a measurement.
{"formula": "LaCeCu2O2Te2", "space_group": "Pm", "property": "Bader charges", "method": {"name": "r²SCAN, with Bader's analysis of the density", "program": "our DFT code", "known_error": "In our tests on over 100 crystals, our DFT code's and VASP's mean charges of an element differed by 0.01 e in the median, and by about 0.3 e at most, in perchlorates, where our DFT code's match a calculation with all the electrons."}, "notes": ["A Bader charge is not an oxidation state: in a salt it's usually smaller, and in an alloy it also counts how the atoms share the space.", "Our own script averages the atoms' charges, and gives any maximum of the density on a bond between two like atoms of a non-metal or metalloid to those atoms.", "The values leave out spin–orbit coupling.", "The remaining notes are on the crystal's structure and ground state.", "r²SCAN leaves the 4f electron of trivalent Ce at the Fermi level, which can make an insulator a metal. A partly filled 4f shell has several states in r²SCAN, and a calculation can end in one that is up to 0.1 eV per atom above the lowest.", "Beside the open 4f shell of trivalent Ce, Eu or Yb, the gap in r²SCAN usually opens at the 4f levels, and was 4 to 8 times too narrow in our tests on five oxides.", "r²SCAN can choose the wrong magnetic order, or give one to a crystal that really has none."], "caution": "The crystal's structure or ground state is in some doubt; see the notes after the results.", "values": {"mean_charges_e": {"La": 2.01, "Ce": 1.99, "Cu": 0.22, "O": -1.35, "Te": -0.87}, "mean_basin_volumes_Å3": {"La": 19.9, "Ce": 19.4, "Cu": 14.7, "O": 13.5, "Te": 33.2}}, "structure": {"cell": {"a": 4.169, "b": 4.159, "c": 9.347, "beta": 91.57}, "sites": [["La", "1a", 0, 0, 0], ["Ce", "1b", 0.4767, 0.5, 0.7488], ["Cu", "1a", 0.4514, 0, 0.3739], ["Cu", "1b", 0.0333, 0.5, 0.3766], ["O", "1a", 0.4921, 0, 0.8729], ["O", "1b", 0.992, 0.5, 0.8712], ["Te", "1a", 0.9722, 0, 0.5489], ["Te", "1b", 0.5125, 0.5, 0.2009]], "relaxed_in": "r²SCAN", "starting_structure": "a calculated one from the Open Quantum Materials Database"}, "ground_state": {"method": "r²SCAN", "program": "our DFT code", "energy_above_hull_meV_per_atom": 12, "magnetic_order": "ferromagnetic", "kind_of_order_is_decided_in_this_method": false}, "notes_on_the_results": {"notes": ["The remaining notes are on the crystal's structure and ground state.", "The crystal's relaxation began in space group P4mm with 8 atoms in the primitive cell, and didn't keep that symmetry.", "The magnetic order is undecided, since the lowest states are too close to rank with confidence.", "The search for the ground state has two passes, and its times and messages cover both. That descent is used where it ends clearly lower. The competing phases had no such descent, so a magnetic one may have a lower state too, which would raise the crystal against it.", "The filling of the orbitals can lower the symmetry, and so split sites and k-points that would be equivalent. The space group, polarity and names of k-points here are those of the structure with any slight distortion averaged out."]}, "run_times": {"this_property": ["Our DFT code, r²SCAN single point with Bader charges (8 atoms, 240 k-points, spin-polarised): 4.8 min on 16 vCPUs (Intel Xeon)."]}}